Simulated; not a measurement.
{"formula": "Cr3B2", "space_group": "P4/mbm", "property": "surface energy and work function", "of": {"face": "(1 0 0)", "terminations": ["Cr, with B at 0.64 Å beneath it as cut", "B, with Cr at 0.35 Å beneath it as cut"]}, "method": {"name": "r²SCAN on a slab", "program": "dft", "known_error": "In our r²SCAN tests on four faces of Fe and Ni, work functions were 0.25 to 1.0 eV too low, and Fe's mean surface energy matched measurement; other magnets' are untested."}, "notes": ["The slab was started in the crystal's magnetic order, and no other was tried at the face.", "The surface stress is rough: in our test on one face of a metal, it went from 0.8 to 1.9 N/m with the mesh and the thickness.", "The moments are sizes, for each element's outermost atoms, however deep those lie. Each is within a sphere whose radius is about 0.4 of its atom's shortest bond, so a change in that bond at the face changes the value by that alone.", "The cut breaks 43.8 Cr–Cr (2.50 to 2.91 Å), 37.5 Cr–B (2.19 to 2.24 Å) and 6.3 B–B (1.81 Å) bonds per nm², for the two new faces together.", "The slab's two sides differ, so its energy and stress are their means, and any pair of numbers is in the order of the terminations.", "The slab is bare and stoichiometric. A learned potential (PET-OMat) chose its cut and starting positions, from which r²SCAN relaxed it, with its middle held. A reconstruction may have been missed, and no other thickness was tried.", "The remaining notes are on the crystal's structure and ground state.", "r²SCAN puts the magnetic metals Cr, Fe and Co too low in energy beside many of their compounds, so one that has been made can seem unstable, most of all where that element is among its competing phases.", "r²SCAN can give a metal moments that are too large, or that the real one lacks, and can choose the wrong order."], "caution": "The crystal's structure or ground state is in some doubt; see the notes after the results.", "structure": {"cell": {"a": 5.561, "c": 2.874}, "sites": [["Cr", "2a", 0, 0, 0], ["Cr", "4h", 0.1766, 0.6766, 0.5], ["B", "4g", 0.3853, 0.8853, 0]], "relaxed_in": "r²SCAN", "starting_structure": "a calculated one, made by putting other elements into a structure from the Materials Project or the Crystallography Open Database and relaxing it with the learned potential PET-OMat", "slab": {"atoms": 40, "thickness_A": 11.1, "surface_cell": {"a": 2.87, "b": 11.12, "gamma": 90.0}}}, "values": {"mean_surface_energy_J_per_m2": 3.35, "work_function_eV": [4.22, 4.83], "mean_tensile_surface_stress_averaged_over_directions_N_per_m": 2.3, "outer_atoms_move_out_from_slab_middle_A": [{"Cr": 0.24}, {"B": -0.09}], "moment_within_spheres_of_topmost_atoms_μB": [{"Cr": 3.25}, {"Cr": 1.98}], "their_moment_within_spheres_in_the_crystal_μB": [{"Cr": 1.06}, {"Cr": 0.7}]}, "ground_state": {"method": "r²SCAN", "program": "dft", "energy_above_hull_meV_per_atom": 34, "magnetic_order": "ferrimagnetic"}, "notes_on_the_results": {"notes": ["Another cut of this face gives 3.33 J/m².", "The remaining notes are on the crystal's structure and ground state.", "In its magnetic order, a distortion shifts atoms by up to 0.01 Å, which is averaged out in the structure that is given."]}, "run_times": {"this_property": ["The learned potential PET-OMat, first guess at the structure, which DFT may not use (20 atoms): 7 s on 4 vCPUs (Intel Xeon).", "The learned potential PET-OMat, screening and relaxations of candidate slabs, 4 runs: from 90 s (at most 96 atoms, 1 face) to 3.1 min (at most 145 atoms, 6 faces) on 16 vCPUs, summing to 7.9 min.", "r²SCAN relaxation in a fixed cell, 5 runs (spin-polarised, cell with vacuum): from 87 s (40 atoms, 65 k-points, 5 steps) to 8.8 min (120 atoms, 16 k-points, 6 steps) on 16 vCPUs (AMD EPYC), summing to 18 min.", "r²SCAN single point, 8 runs (spin-polarised): from 48 s (20 atoms, 1,197 k-points) to 7.8 min (120 atoms, 36 k-points, cell with vacuum) on 16 vCPUs (AMD EPYC), summing to 20 min.", "Together these used 12 vCPU-hours.", "These runs were for 5 cuts of its faces together."]}}